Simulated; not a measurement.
{"formula": "SrCa2GaO", "space_group": "P4/mmm", "property": "plasma frequency and Fermi velocity", "method": {"name": "r²SCAN", "program": "The DFT code and BoltzTraP2 26.3.1", "known_error": "In our tests on 28 metals, its plasma frequencies missed the measured ones by 13% in the median and were mostly too high, most of all in the magnets Fe and FeSn, at 1.7 and 2.6 times the measured."}, "notes": ["BoltzTraP2 interpolated the bands from 1080 irreducible k-points. The sums over the Fermi surface are at 300 K, without spin–orbit coupling. The plasma frequency is Drude's, unscreened. All electrons are taken to have one mean free path λ, which isn't calculated. Correlations that make electrons heavier are left out."], "values": {"plasma_frequency_eV": 3.23, "rms_fermi_velocity_1e5_m_per_s": 4.02, "resistivity_times_mean_free_path_1e-16_ohm_m2": 22.6, "lowest_plasma_frequency_eV": 1.89, "highest_plasma_frequency_eV": 3.73, "resistivity_times_mean_free_path_along_best_axis_1e-16_ohm_m2": 16.4, "resistivity_times_mean_free_path_along_worst_axis_1e-16_ohm_m2": 93.1}, "structure": {"cell": {"a": 4.762, "c": 5.176}, "sites": [["Sr", "1a", 0, 0, 0], ["Ca", "2e", 0, 0.5, 0.5], ["Ga", "1c", 0.5, 0.5, 0], ["O", "1b", 0, 0, 0.5]], "relaxed_in": "r²SCAN", "starting_structure": "a calculated one from the Alexandria database"}, "ground_state": {"method": "r²SCAN", "program": "dft", "energy_above_hull_meV_per_atom": 61, "magnetic_order": "none"}, "notes_on_the_results": {"notes": ["The plasma frequency is 3.73 eV in the ab plane and 1.89 along c, with a root mean square of 3.23. On their own k-mesh, these sums have 0.58 states per eV and atom at the Fermi level.", "The resistivity times λ is 16.4 × 10⁻¹⁶ Ω m² in the ab plane and 93.1 along c, with a harmonic mean of 22.6."]}, "run_times": {"this_property": ["r²SCAN single point with band energies, 5 runs (5 atoms, 360 k-points): from 8 s (bands at 70 k-points) to 19 s (bands at 320 k-points) on 4 vCPUs, summing to 64 s.", "r²SCAN single point with band energies, 2 runs (5 atoms, 360 k-points): 4 s (bands at 420 k-points) and 10 s (bands at 1,080 k-points) on 16 vCPUs (AMD EPYC).", "BoltzTraP2, band interpolation and Boltzmann transport, 4 runs (5 atoms, 3 bands): from 6 s (70 irreducible k-points) to 16 s (1,080 irreducible k-points) on 4 vCPUs (AMD EPYC), summing to 37 s.", "Together these used 10 vCPU-minutes."]}}